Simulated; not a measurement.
{"formula": "NaHg2IO6", "space_group": "R-3", "property": "orbital make-up of the electronic states", "method": {"name": "r²SCAN, with Löwdin's projections of the states", "program": "our DFT code", "known_error": "In our tests on 61 crystals, our DFT code and VASP agreed within 0.05 eV on a centre and 1 point on a share nine times in ten, but another choice of orbitals often changes a share by 10 to 60% of itself, and typically moves a centre by 0.1 eV, or by 0.3 for an early metal's d and 0.7 for a metal's p."}, "notes": ["Our DFT code projects the states on free atoms' orbitals, made orthogonal by Löwdin's method, and our own script averages over energy, so counts and shares are approximate.", "A shell's centre is the mean energy of the middle 80% of its filled states, over all its element's atoms, and its marks are the means around their 10% and 90% points. Its count includes its share of the bonds, so a formally empty shell has one too.", "What a shell has below the lowest energy that is counted, as in the 2s bands of N, O and F, is left out, so its count can be short.", "Energies are from the valence-band top, and states are counted down to −12 eV, or −17 for Hg 5d. A shell may have gaps between its marks, so its centre is a mean and needn't be a level. Weight in a distant band can pull a mark far out, and the centre too.", "The shares of the highest filled and the lowest empty state are means over any states that are degenerate with them. Those within 0.3 eV can differ, since a flatter band nearby can outweigh that state.", "These states are calculated without spin–orbit coupling, which would split Hg 5d and I 5p."], "caution": "Some of these results are doubtful; see the notes after them.", "values": {"filled_shells": {"Hg 5d": {"electrons_per_atom": 9.9, "centre_eV": -4.87, "lower_mark_eV": -6.0, "upper_mark_eV": -2.5}, "I 5p": {"electrons_per_atom": 1.4, "centre_eV": -6.25, "lower_mark_eV": -7.0, "upper_mark_eV": -4.0}, "O 2p": {"electrons_per_atom": 5.0, "centre_eV": -2.51, "lower_mark_eV": -6.3, "upper_mark_eV": -0.5}}, "shares_within_0.3_eV_of_the_valence_band_top_percent": {"O 2p": 89, "Hg 5d": 10, "the rest": 1}, "shares_within_0.3_eV_of_the_conduction_band_bottom_percent": {"O 2p": 32, "Hg 5d": 2, "the rest": 66}, "shares_of_the_highest_filled_state_percent": {"O 2p": 89, "Hg 5d": 10, "the rest": 1}, "shares_of_the_lowest_empty_state_percent": {"O 2p": 30, "Hg 5d": 2, "the rest": 68}}, "structure": {"cell": {"a": 5.659, "c": 14.117}, "sites": [["Na", "3a", 0, 0, 0], ["Hg", "6c", 0, 0, 0.2504], ["I", "3b", 0, 0, 0.5], ["O", "18f", 0.033, 0.2871, 0.5778]], "relaxed_in": "r²SCAN", "starting_structure": "a calculated one from the Alexandria database"}, "ground_state": {"method": "r²SCAN", "program": "our DFT code", "energy_above_hull_meV_per_atom": 0, "magnetic_order": "none"}, "notes_on_the_results": {"notes": ["The rest of the states lies in shells that aren't named, such as most elements' outer s, or in no orbital, as between the atoms. At the conduction-band bottom it is so large that the named shells are a poor description. Most metals' empty p shells aren't projected on, so their neighbours' counts and shares take in part of that weight.", "The remaining notes are on the crystal's structure and ground state.", "At its size, the gap in r²SCAN is typically 20 to 40% too narrow, by our tests, and can be under half the real one."]}, "run_times": {"this_property": ["Our DFT code, r²SCAN single point with density of states (10 atoms, 6×6×6 k-mesh, 12×12×12 k-mesh for the density of states): 15 s on 16 vCPUs (Intel Xeon)."]}}